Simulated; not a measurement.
{"formula": "Ga4SnSe7", "space_group": "Pc", "property": "relaxed structure and ground state", "method": {"name": "vdW-DF-cx", "program": "VASP 6.6.1", "in_general": "The crystal is relaxed with density functional theory in VASP, a plane-wave PAW code, using vdW-DF-cx, a nonlocal van der Waals functional, with spin. DFT starts from a learned potential's guess (PET-MAD or PET-OMat) where that lies near the starting structure, and from the starting structure too where the guess goes far. A few collinear magnetic orders are tried wherever a moment survives, and the relaxation keeps the starting symmetry unless such an order lowers it. All this is at 0 K, for perfectly ordered crystals, without zero-point energy, spin–orbit coupling or a Hubbard U. VASP gives the energies, forces and stresses, and our own optimiser moves the atoms and the cell, with the stress corrected for the finite cutoff."}, "structure": {"cell": {"a": 7.586, "b": 6.669, "c": 13.032, "beta": 107.08}, "sites": [["Ga", "2a", 0, 0.0631, 0], ["Ga", "2a", 0.2513, 0.4225, 0.5078], ["Ga", "2a", 0.3752, 0.248, 0.2427], ["Ga", "2a", 0.5034, 0.0739, 0.0025], ["Sn", "2a", 0.8427, 0.3765, 0.1918], ["Se", "2a", 0.0901, 0.0601, 0.1957], ["Se", "2a", 0.2093, 0.2454, 0.9192], ["Se", "2a", 0.3898, 0.4093, 0.6966], ["Se", "2a", 0.4942, 0.2707, 0.4405], ["Se", "2a", 0.6151, 0.0508, 0.1979], ["Se", "2a", 0.7284, 0.2749, 0.9525], ["Se", "2a", 0.9507, 0.2771, 0.435]], "relaxed_in": "vdW-DF-cx", "starting_structure": "a measured one from the Crystallography Open Database", "before_relaxation": {"space_group": "Pc", "cell": {"a": 7.577, "b": 6.666, "c": 13.023, "beta": 106.68}, "sites": [["Ga", "2a", 0, 0.0616, 0], ["Ga", "2a", 0.2491, 0.4235, 0.5075], ["Ga", "2a", 0.3723, 0.2482, 0.2421], ["Ga", "2a", 0.5039, 0.0732, 0.0023], ["Sn", "2a", 0.8464, 0.3718, 0.1912], ["Se", "2a", 0.09, 0.0601, 0.1941], ["Se", "2a", 0.2121, 0.2449, 0.9241], ["Se", "2a", 0.3688, 0.412, 0.6948], ["Se", "2a", 0.4854, 0.2689, 0.439], ["Se", "2a", 0.6092, 0.056, 0.1958], ["Se", "2a", 0.7288, 0.2666, 0.9505], ["Se", "2a", 0.9546, 0.2755, 0.4351]]}}, "values": {"volume_Å3_per_atom": 26.26, "density_g_per_cm3": 5.01, "formation_energy_eV_per_atom": -0.536, "band_gap_eV": 1.67, "least_direct_gap_eV": 1.67, "magnetic_order": "none"}, "measured": ["Measured at an unlisted temperature: a = 7.577 Å, b = 6.666 Å, c = 13.023 Å and β = 106.68° (Luo et al., Chemistry of Materials, 2014; COD 4001921). The relaxed volume is the same. In the measured cell, the relaxed fractional coordinates put every atom within 0.14 Å of its measured place."], "notes_on_the_results": {"notes": ["Relaxed Ga₄SnSe₇: space group Pc, 24 atoms in the primitive cell, 26.26 Å³ per atom, 5.01 g/cm³", "Neighbours: Ga1, Ga2, Ga3 and Ga4 have 4 Se at 2.37 to 2.48 Å [GaSe₄ tetrahedron, angles 100 to 123°]. Sn has 4 Se at 2.79 to 3.10 Å [SnSe₄, all to one side, with angles of 78 to 155°]. Se1, Se5, Se6 and Se7 have 2 Ga at 2.40 to 2.45 Å (99 to 103° apart) and 1 Sn at 2.79 to 3.10 Å. Se2 and Se4 have 3 Ga at 2.43 to 2.48 Å. Se3 has 2 Ga at 2.37 and 2.38 Å (101° apart). The shortest Ga–Sn distance is 3.61 Å and Ga–Ga 3.66 Å.", "Formation energy: −0.536 eV per atom, from α-Ga (space group Cmce), white Sn (space group I4_1/amd; vdW-DF-cx puts this form 56 meV per atom lower than grey Sn) and trigonal Se (space group P3_121).", "Magnetism: no moments survive from a start with parallel spins.", "Band gap (vdW-DF-cx): 1.67 eV, direct, at Γ. The valence bands are as high at the zone-boundary point k = (0.5, 0, 0), to within 0.01 eV. Here k is in the reciprocal axes of the conventional cell."]}, "run_times": {"this_calculation": ["The learned potential PET-MAD, first guess at the structure, which DFT may not use (24 atoms): 11 s on 4 vCPUs (AMD EPYC).", "VASP, vdW-DF-cx single point, 2 runs (24 atoms): 1.9 min (12 k-points, spin-polarised, light settings) and 3.0 min (36 k-points) on 32 vCPUs (AMD EPYC).", "The learned potential PET-OMat, finite-difference Hessian to precondition DFT's relaxation (24 atoms): 15 s on 4 vCPUs (AMD EPYC).", "VASP, vdW-DF-cx relaxation (24 atoms, 12 k-points, 5 steps): 7.5 min on 32 vCPUs (AMD EPYC).", "VASP, vdW-DF-cx single point with band energies (24 atoms, 18 k-points, bands at 100 k-points): 7.3 min on 32 vCPUs (AMD EPYC).", "Together these used 11 vCPU-hours."]}}